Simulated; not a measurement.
{"formula": "Ca7Cu17O24", "space_group": "Pm", "property": "band gap", "method": {"name": "HSE06, without phonons or spin–orbit coupling", "program": "dft", "known_error": "In our tests on nine magnetic oxides of copper, HSE06's gap was always wider than the measured one, by 1.4 eV on average."}, "notes": ["Excitations within a partly filled d shell can absorb light far below this gap.", "Coordinates of k are in the reciprocal axes of the conventional cell.", "The remaining notes are on the crystal's structure and ground state.", "A non-collinear magnetic order, of which none was calculated, may be lower.", "r²SCAN can choose the wrong magnetic order, or give one to a crystal that really has none."], "caution": "The crystal's structure or ground state is in some doubt; see the notes after the results.", "structure": {"cell": {"a": 3.529, "b": 16.149, "c": 10.04, "beta": 91.29}, "sites": [["Ca", "1a", 0, 0, 0], ["Ca", "2c", 0.0186, 0.2524, 0.9991], ["Ca", "2c", 0.2539, 0.1273, 0.5011], ["Ca", "2c", 0.2842, 0.3768, 0.5037], ["Cu", "1a", 0.7609, 0, 0.3365], ["Cu", "1a", 0.7676, 0, 0.6669], ["Cu", "1b", 0.1174, 0.5, 0.9992], ["Cu", "1b", 0.7606, 0.5, 0.3318], ["Cu", "1b", 0.8321, 0.5, 0.678], ["Cu", "2c", 0.4892, 0.3781, 0.1613], ["Cu", "2c", 0.4966, 0.1261, 0.8346], ["Cu", "2c", 0.5029, 0.1261, 0.1634], ["Cu", "2c", 0.5318, 0.3805, 0.8447], ["Cu", "2c", 0.7631, 0.2526, 0.3332], ["Cu", "2c", 0.7731, 0.2525, 0.671], ["O", "1a", 0.0079, 0, 0.5028], ["O", "1a", 0.5226, 0, 0.8319], ["O", "1a", 0.5311, 0, 0.1659], ["O", "1b", 0.0003, 0.5, 0.5023], ["O", "1b", 0.4747, 0.5, 0.1673], ["O", "1b", 0.6954, 0.5, 0.8592], ["O", "2c", 0.2169, 0.3847, 0.9963], ["O", "2c", 0.2527, 0.1251, 0.9977], ["O", "2c", 0.5266, 0.2534, 0.837], ["O", "2c", 0.5389, 0.253, 0.1602], ["O", "2c", 0.7282, 0.127, 0.3352], ["O", "2c", 0.7339, 0.3769, 0.3313], ["O", "2c", 0.7369, 0.1269, 0.6688], ["O", "2c", 0.7693, 0.3769, 0.6764], ["O", "2c", 0.9942, 0.2536, 0.5028]], "relaxed_in": "r²SCAN", "starting_structure": "a calculated one from the Materials Project"}, "values": {"band_gap_eV": 3.09, "gap_type": "direct", "valence_top_at": "Γ", "conduction_bottom_at": "Γ", "least_direct_gap_eV": 3.09, "sizes_of_the_largest_moments_within_atomic_spheres_μB": {"Cu": 0.73, "O": 0.16}}, "ground_state": {"method": "r²SCAN", "program": "dft", "energy_above_hull_meV_per_atom": 48, "band_gap_eV": 0.82, "magnetic_order": "ferrimagnetic"}, "notes_on_the_results": {"notes": ["Both edges belong to the minority spin.", "The valence bands are as high at the zone-boundary point k = (0, 0, 0.5), to within 0.01 eV.", "The remaining notes are on the crystal's structure and ground state.", "The crystal's relaxation began in space group Pmm2 with 48 atoms in the primitive cell, and didn't keep that symmetry."]}, "run_times": {"this_property": ["HSE06 single point with band energies (48 atoms, 12 k-points, bands at 7 k-points, spin-polarised): 4.0 min on 32 vCPUs (AMD EPYC)."]}}